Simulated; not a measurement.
{"material": "amorphous SiO₂/largely crystalline HfO₂ with an oxide layer of 75% Tb and 25% Sc", "family": "dipole layers between amorphous silica and largely crystalline hafnia", "design": {"dopant": "Sc", "codopant": "Tb", "share": 75}, "added_cations_1e14_per_cm2": {"Sc": 1.81, "Tb": 5.44}, "method": "Learned potentials made this structure. NEP89 quenched the two films, and PET-MAD relaxed them, and then, with every mass set to 25 u, melted the middle of the stack at 5000 K, held it at 3200 K for 4.5 ps, cooled it to 1400 K in 9 ps and then to 100 K, and relaxed it. r²SCAN in our DFT code at 500 eV (PAW, Γ point, dipole correction) then relaxed it for up to 12 steps, towards 0.12 eV/Å. Atoms tagged 0 stayed where the potentials put them, and those tagged 2 moved as one body. The undoped stacks' and crystalline oxides' values were calculated beforehand in our DFT code, with the same PAW files. A threshold shift is the vacuum step of a blank, which is the same stack with a layer of HfO₂, less this stack's. The learned potential is poor for open 4f shells, so it melted Y in place of Tb, and only the DFT relaxation tells the two apart. There Tb is trivalent, with its 4f electrons held in the core, so their levels are left out of the gap.", "check_against_measurements": "This method missed its check: for six elements, differences between mean shifts were 0.32 V off, where 0.25 was allowed and predicting no change gives 0.44. That supports a large change's direction, and not its size. The other quantities are unchecked. Measured with Sc alone, in other stacks: −0.05 V for a whole film of its oxide, with fixed charge taken out (Adachi et al., ECS Transactions 11(4), 157, 2007). No measured shift was compared for Tb.", "limits": "There is no silicon channel, gate metal or fixed charge, and the layer was put at the interface by hand. The potentials have no explicit long-range electrostatics. PET-MAD's energies favour large dipoles more than r²SCAN's do, so it probably exaggerates differences between layers. The slab's free faces can set its gap. The melt's height is fixed by an assumed volume for each oxide, which the added thickness mostly repeats.", "note": "This is one small glass. Its step scatters from glass to glass by 0.6 to 1.2 V, depending on the layer, so only the mean of many is a prediction. A state's shares are as our DFT code divides it among the atoms, and another division would give other shares.", "caution": "Some of these results are doubtful; see the notes after them.", "zero_of_the_shifts": "The blank only adds HfO₂ to HfO₂, which should shift nothing, yet its vacuum step lies 0.26 ± 0.05 V from that of the stack with no layer, for an unknown cause. So the zero of these shifts is unsure by about that much, and those from the blank were mostly more negative than the measured ones. This layer's mean shift is negative from the blank and positive from the stack with no layer, so the calculation doesn't show which way it moves a threshold.", "threshold_shift_of_all_cells_V": {"mean": -0.254, "standard_error": 0.078, "cells": 127, "mean_from_the_stack_with_no_layer": 0.014}, "r2SCAN": {"vacuum_step_hafnia_less_silica_eV": -0.837, "slab_gap_eV": 4.459, "highest_filled_state_shares": {"O": 0.94, "Si": 0.01, "Hf": 0.03, "Tb": 0.01, "Sc": 0.02}, "lowest_empty_state_shares": {"O": 0.39, "Si": 0.0, "Hf": 0.61, "Tb": 0.0, "Sc": 0.0}, "threshold_shift_V": -0.079, "largest_force_left_eV_per_angstrom": 0.09, "dopants": {"Sc": {"effective_coordination_number": 5.25, "oxygen_bond_angstrom": 2.115, "share_of_its_oxygens_on_Si": 0.55, "share_of_its_oxygens_on_Hf": 0.55}, "Tb": {"effective_coordination_number": 5.43, "oxygen_bond_angstrom": 2.275, "share_of_its_oxygens_on_Si": 0.5, "share_of_its_oxygens_on_Hf": 0.65}}, "Si_O_Si_bridges": 38, "oxygens_on_one_Si": 20, "O_O_bonds": 0}, "structure_from_the_learned_potentials": {"cell_angstrom": [10.5, 10.5, 30.0], "elements": "O O O O O O O O O O Si O O Si O Si O Si Si Si O O Si O Si Si O O O O O O O O O Si Si Si Si O O O O Si Si Si Si O O O O O O Si O Si Si Si O Si Si O O O Si O O O O O O O O O Hf O O Hf O O O O Hf Hf O Hf Hf O O O O O O O Hf Hf Hf O O O Hf O O O O Hf O O O O O Hf Hf O O O O Hf O O O Hf Hf O O Hf Hf O O O Hf O Hf O O Hf Hf O Hf O Hf O O O O O Tb O O Tb O O Tb Tb O O Sc O Sc O O Tb O Tb", "tags": "11111101011001100110110011000111111010000000110010101101010001010100000021221212222211112112111112211221111222121222221121212211222221111121221111111111111111111111", "positions_angstrom": [[0.28, 1.945, 11.673], [3.042, 6.256, 13.288], [9.08, 10.035, 11.119], [4.995, 9.851, 13.329], [9.865, 3.946, 10.596], [1.722, 4.069, 11.783], [4.453, 9.65, 7.184], [8.658, 0.249, 13.768], [8.537, 1.467, 6.735], [9.234, 6.302, 11.624], [4.241, 5.515, 12.447], [7.376, 3.233, 5.422], [0.946, 4.693, 7.424], [2.708, 3.193, 12.828], [5.858, 0.117, 11.009], [6.876, 3.673, 9.346], [5.668, 2.308, 6.947], [7.094, 8.504, 16.294], [1.31, 0.828, 12.288], [7.638, 4.477, 6.463], [7.456, 4.764, 10.396], [6.971, 2.123, 9.829], [7.037, 1.801, 6.208], [3.736, 7.984, 9.243], [8.759, 9.61, 12.654], [10.28, 10.207, 10.044], [4.227, 7.091, 6.836], [0.634, 2.072, 7.016], [2.06, 8.692, 7.318], [1.246, 7.771, 14.942], [4.147, 3.896, 12.645], [4.192, 5.854, 10.854], [7.292, 8.857, 12.506], [1.132, 10.246, 11.05], [10.005, 3.278, 15.33], [10.15, 5.696, 7.448], [9.252, 4.712, 15.629], [1.544, 3.213, 7.754], [5.978, 0.838, 9.595], [6.539, 0.26, 5.831], [0.088, 8.867, 9.15], [5.784, 6.479, 8.813], [7.687, 3.846, 7.961], [4.573, 2.698, 8.073], [5.797, 9.378, 12.024], [4.822, 7.072, 10.011], [0.469, 8.68, 7.568], [9.09, 5.178, 6.323], [5.403, 8.068, 11.151], [5.279, 3.87, 8.988], [0.992, 0.433, 13.833], [10.352, 9.984, 6.792], [2.753, 1.634, 12.288], [2.205, 8.37, 16.147], [9.738, 0.863, 8.923], [0.75, 3.211, 10.774], [5.798, 6.813, 7.206], [9.021, 5.29, 10.403], [4.536, 1.378, 9.029], [9.944, 0.983, 7.322], [3.575, 8.362, 7.654], [9.89, 2.742, 19.926], [6.461, 5.6, 6.377], [2.077, 3.232, 14.294], [6.073, 9.755, 7.047], [6.591, 7.624, 15.0], [9.519, 5.755, 8.941], [6.605, 8.215, 6.895], [3.15, 3.108, 7.413], [6.627, 10.364, 8.463], [1.504, 2.949, 9.341], [10.481, 7.232, 7.051], [4.674, 1.331, 22.76], [2.701, 7.147, 17.134], [1.172, 8.052, 24.15], [1.169, 9.306, 22.567], [7.591, 2.311, 17.357], [6.42, 5.468, 23.049], [1.208, 5.027, 18.87], [1.174, 6.581, 22.762], [6.42, 4.093, 24.52], [8.168, 9.308, 22.567], [9.921, 5.469, 23.05], [4.673, 2.801, 24.151], [4.812, 4.951, 16.082], [1.177, 3.807, 20.444], [1.215, 1.904, 15.562], [8.538, 7.525, 19.505], [8.171, 6.584, 22.76], [1.279, 9.56, 16.647], [2.91, 2.814, 20.107], [1.174, 4.055, 22.57], [6.43, 5.257, 20.942], [6.456, 0.037, 20.904], [4.691, 3.963, 20.251], [5.924, 3.466, 16.53], [1.285, 9.314, 20.398], [2.923, 1.653, 24.577], [2.921, 4.094, 24.528], [3.164, 1.144, 16.021], [8.119, 9.287, 20.416], [9.916, 1.654, 24.577], [2.923, 6.904, 24.578], [5.79, 1.957, 15.231], [8.685, 8.679, 16.191], [8.178, 3.836, 20.487], [9.938, 9.992, 20.998], [6.421, 9.344, 24.525], [8.172, 1.336, 22.751], [4.671, 6.583, 22.758], [2.864, 5.246, 20.89], [9.919, 0.218, 23.05], [4.65, 9.43, 20.457], [6.42, 6.902, 24.577], [9.921, 6.904, 24.576], [4.677, 9.307, 22.565], [4.668, 4.056, 22.569], [2.921, 0.218, 23.05], [9.918, 5.202, 20.847], [6.473, 2.79, 20.373], [1.17, 1.331, 22.767], [6.588, 6.559, 19.222], [4.673, 8.052, 24.149], [6.202, 8.089, 20.396], [2.922, 9.345, 24.519], [8.171, 2.802, 24.146], [4.733, 0.144, 15.182], [4.67, 5.636, 19.03], [8.171, 4.06, 22.564], [6.426, 1.651, 24.574], [8.17, 8.053, 24.151], [9.92, 4.096, 24.521], [6.424, 0.216, 23.049], [0.807, 7.555, 19.385], [8.38, 0.052, 18.912], [2.696, 6.466, 19.06], [9.885, 6.121, 18.855], [1.111, 0.24, 19.068], [1.171, 2.804, 24.154], [8.009, 5.049, 18.911], [2.922, 5.466, 23.054], [9.916, 9.346, 24.522], [3.665, 8.858, 15.548], [6.499, 7.625, 17.535], [6.321, 9.977, 16.234], [2.926, 10.484, 20.986], [0.681, 6.606, 13.258], [9.955, 0.816, 16.203], [1.17, 2.351, 17.491], [7.709, 6.686, 13.35], [4.643, 10.473, 18.768], [7.655, 4.264, 15.532], [6.482, 1.183, 18.833], [8.231, 1.807, 15.299], [5.616, 6.0, 13.16], [9.501, 5.706, 14.33], [10.05, 1.228, 18.306], [4.916, 2.887, 18.27], [10.235, 9.462, 15.249], [9.69, 8.418, 13.286], [9.718, 5.534, 16.945], [4.546, 6.748, 15.113], [3.172, 8.102, 20.078], [2.955, 1.368, 18.353]]}, "structure_after_r2SCAN": {"cell_angstrom": [10.5, 10.5, 30.0], "elements": "O O O O O O O O O O Si O O Si O Si O Si Si Si O O Si O Si Si O O O O O O O O O Si Si Si Si O O O O Si Si Si Si O O O O O O Si O Si Si Si O Si Si O O O Si O O O O O O O O O Hf O O Hf O O O O Hf Hf O Hf Hf O O O O O O O Hf Hf Hf O O O Hf O O O O Hf O O O O O Hf Hf O O O O Hf O O O Hf Hf O O Hf Hf O O O Hf O Hf O O Hf Hf O Hf O Hf O O O O O Tb O O Tb O O Tb Tb O O Sc O Sc O O Tb O Tb", "tags": "11111101011001100110110011000111111010000000110010101101010001010100000021221212222211112112111112211221111222121222221121212211222221111121221111111111111111111111", "positions_angstrom": [[0.263, 1.86, 11.648], [3.156, 6.049, 13.244], [9.119, 9.978, 11.07], [5.114, 9.733, 13.253], [9.798, 3.791, 10.481], [1.633, 4.022, 11.805], [4.453, 9.65, 7.184], [8.734, -0.033, 13.698], [8.537, 1.467, 6.735], [9.393, 6.188, 11.536], [4.309, 5.357, 12.326], [7.376, 3.233, 5.422], [0.946, 4.693, 7.424], [2.741, 3.095, 12.723], [5.917, 0.042, 10.97], [6.876, 3.673, 9.346], [5.668, 2.308, 6.947], [7.224, 8.263, 16.113], [1.353, 0.749, 12.182], [7.638, 4.477, 6.463], [7.46, 4.761, 10.402], [6.966, 2.126, 9.838], [7.037, 1.801, 6.208], [3.736, 7.984, 9.243], [8.836, 9.386, 12.546], [10.296, 10.208, 10.007], [4.227, 7.091, 6.836], [0.634, 2.072, 7.016], [2.06, 8.692, 7.318], [1.339, 7.571, 14.719], [4.176, 3.736, 12.404], [4.137, 5.788, 10.764], [7.378, 8.656, 12.326], [1.19, 10.229, 10.915], [10.143, 3.008, 15.113], [10.15, 5.696, 7.448], [9.386, 4.436, 15.368], [1.544, 3.213, 7.754], [5.978, 0.838, 9.595], [6.539, 0.26, 5.831], [0.088, 8.867, 9.15], [5.784, 6.479, 8.813], [7.687, 3.846, 7.961], [4.573, 2.698, 8.073], [5.891, 9.266, 11.944], [4.79, 7.028, 9.986], [0.469, 8.68, 7.568], [9.09, 5.178, 6.323], [5.378, 7.97, 11.144], [5.279, 3.87, 8.988], [1.098, 0.268, 13.699], [10.352, 9.984, 6.792], [2.76, 1.581, 12.093], [2.328, 8.091, 15.925], [9.738, 0.863, 8.923], [0.71, 3.137, 10.758], [5.798, 6.813, 7.206], [9.048, 5.195, 10.354], [4.536, 1.378, 9.029], [9.944, 0.983, 7.322], [3.575, 8.362, 7.654], [9.968, 2.312, 19.654], [6.461, 5.6, 6.377], [2.232, 3.064, 14.225], [6.073, 9.755, 7.047], [6.71, 7.486, 14.764], [9.519, 5.755, 8.941], [6.605, 8.215, 6.895], [3.15, 3.108, 7.413], [6.627, 10.364, 8.463], [1.504, 2.949, 9.341], [10.481, 7.232, 7.051], [4.77, 0.858, 22.395], [2.862, 6.8, 16.81], [1.267, 7.579, 23.785], [1.265, 8.833, 22.201], [7.78, 2.039, 17.21], [6.516, 4.995, 22.684], [1.312, 4.626, 18.528], [1.27, 6.108, 22.397], [6.516, 3.62, 24.154], [8.264, 8.835, 22.202], [10.017, 4.996, 22.684], [4.769, 2.328, 23.786], [4.986, 4.668, 15.928], [1.271, 3.373, 20.072], [1.336, 1.681, 15.431], [8.615, 7.102, 19.169], [8.267, 6.111, 22.394], [1.427, 9.266, 16.498], [3.017, 2.386, 19.858], [1.27, 3.582, 22.205], [6.537, 4.809, 20.58], [6.533, -0.413, 20.531], [4.799, 3.521, 19.922], [6.091, 3.202, 16.394], [1.375, 8.866, 20.065], [3.019, 1.18, 24.212], [3.017, 3.621, 24.163], [3.261, 0.888, 15.843], [8.202, 8.845, 20.079], [10.012, 1.182, 24.212], [3.019, 6.432, 24.212], [5.927, 1.704, 15.112], [8.82, 8.369, 16.048], [8.243, 3.394, 20.111], [10.021, 9.521, 20.657], [6.516, 8.872, 24.16], [8.268, 0.863, 22.386], [4.767, 6.11, 22.393], [2.948, 4.821, 20.532], [10.015, -0.255, 22.685], [4.744, 8.961, 20.098], [6.516, 6.429, 24.211], [10.017, 6.431, 24.21], [4.773, 8.834, 22.2], [4.764, 3.583, 22.203], [3.017, -0.254, 22.684], [10.009, 4.771, 20.492], [6.57, 2.328, 20.058], [1.266, 0.858, 22.401], [6.68, 6.137, 18.884], [4.769, 7.579, 23.784], [6.296, 7.628, 20.092], [3.017, 8.872, 24.153], [8.267, 2.329, 23.781], [4.854, -0.096, 15.108], [4.774, 5.218, 18.704], [8.267, 3.587, 22.199], [6.522, 1.178, 24.209], [8.266, 7.58, 23.786], [10.016, 3.623, 24.156], [6.519, -0.257, 22.684], [0.912, 7.15, 19.016], [8.479, -0.387, 18.587], [2.805, 6.031, 18.725], [9.992, 5.733, 18.57], [1.149, -0.15, 18.831], [1.267, 2.331, 23.789], [8.083, 4.633, 18.534], [3.018, 4.993, 22.689], [10.012, 8.873, 24.157], [3.785, 8.625, 15.368], [6.523, 7.303, 17.247], [6.5, 9.759, 16.149], [3.038, 10.051, 20.602], [0.808, 6.355, 13.039], [10.095, 0.546, 16.011], [1.263, 2.041, 17.373], [7.805, 6.447, 13.186], [4.723, 9.974, 18.386], [7.794, 3.996, 15.309], [6.568, 0.707, 18.468], [8.353, 1.574, 15.116], [5.718, 5.766, 12.995], [9.623, 5.414, 14.075], [10.104, 0.851, 18.084], [5.007, 2.488, 18.02], [10.35, 9.191, 15.095], [9.794, 8.208, 13.13], [9.868, 5.271, 16.651], [4.702, 6.51, 15.027], [3.255, 7.647, 19.768], [3.013, 0.896, 18.178]]}, "notes_on_the_results": {"known_limit": "Where our DFT code holds a lanthanide's 4f shell in the core, it uses pslibrary's PAW files with an added f projector. That projector was set by agreement with VASP, so a repeat in VASP isn't wholly independent. "}, "run_times": ["melt and quench of 2 cells with the learned potential PET-MAD, 64 runs (164 atoms): 1,965 to 4,419 s each on 4 vCPUs (AMD EPYC, Intel Xeon).", "r²SCAN relaxation in our DFT code, 128 runs (164 atoms): 109 to 863 s each on 16 vCPUs (AMD EPYC, Intel Xeon).", "HSE06 single point in our DFT code, 4 runs (164 atoms): 542 to 845 s each on 16 vCPUs (AMD EPYC, Intel Xeon)."]}